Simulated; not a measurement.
{"material": "ZrO2 with Ni on 9.38% of the cation sites and compensating vacancies on 4.69% of the O sites, stress-free", "series": ["ZrO2 with 3 X on cation sites and 3 anion vacancies, in a cell of 32 formula units, stress-free: the element X changes", "Fluorite oxides with 3 Ni on cation sites and 3 anion vacancies, in a cell of 32 formula units, stress-free: the host changes", "ZrO2 with n Ni on cation sites and n anion vacancies, in a cell of 32 formula units, stress-free: the number n changes"], "method": "Plane-wave PAW DFT in our DFT code, with static nuclei, in a neutral periodic cell of 32 formula units, Zr29Ni3O61. Structures were searched with the learned potential PET-MAD, which also proposed the steps, and relaxed on r²SCAN+rVV10's forces at the k-point (¼, ¼, ¼). Values in r²SCAN, PBEsol and LDA are each relaxed again in that functional, on its own lattice, and HSE06's are single points on the r²SCAN+rVV10 structures. Energies, gaps and charges are taken on four k-points that include Γ, after a search for lower electronic states, which also tries spin in the main method, and in the others if the gap is narrow. A gap is between the last filled and the first empty level there, a defect's included. The smooth cutoff is centred at 570 eV, or 510 eV in HSE06. The cell's edges are free and its angles held, but for the monoclinic phase's own. The polar phase's long axis is a, its polar and spacer layers alternate along b, and its polar axis is c. Space groups are those of the pure oxides. Each phase was tested for a plateau by relaxing its atoms further, towards 0.001 eV/Å, and then its cell if they moved, and any fall of over 0.5 meV per formula unit was kept. The cations are in one fixed quasi-random arrangement. The moments of Ni start high and parallel, and there is no Hubbard U. The search for lower states seldom changes that order, though opposed moments can lie lower, and by unlike amounts in different structures. Coordinations are Hoppe's effective ones, with their weighted bond lengths. PET-MAD tried each compensating vacancy or guest anion on each site in turn, separately in each stress-free phase. With several such vacancies that reaches only a few of their arrangements, so a phase's lowest one may lie several to tens of meV per formula unit under the one that is given. The search for the tetragonal phase leans against forms in which Hf and Zr lose their eighth bond, and of two searches for a sevenfold phase, one that keeps it whole is preferred to one that half collapses. Two cells' levels are lined up by the mean electrostatic potential at their O atoms. There is no vibrational, surface or interface energy.", "known_errors": ["The checks against measurements give mean differences, for r²SCAN+rVV10 unless another method is named. Our marks were set beforehand. A value's is in brackets, and changes between compositions or stresses have to be within 50% of their size, with 80% going the right way.", "The polar phase's lattice constants, against measured ones of HfO2 with Ce, Y or Zr and of ZrO2: 0.6% off on 16 values (mark 1%). This met our marks.", "The HSE06 gap, against a film of Hf0.5Zr0.5O2: 6% too high on 1 value (mark 10%). This met our marks.", "The tetragonal phase's energy over the monoclinic's at 0 K, against the heats of that change in hot HfO2 and ZrO2: 28% too high on 2 values (mark 30%); the change is 98% off. This missed our marks.", "Whether the dopants with which one lab found a high remanent polarisation (Y, La, Sr, Ba, Nd, Sm and Er) favour polar over monoclinic HfO2, at 6.25%, more than those with a low one (Al, Ga, In, Mg, Co and Ni): 42 of 42 pairs go the right way. This met our marks. The order within either group wasn't tested.", "Which way HfO2's phases move with more Y, Sr, Ba, Mg or Ce, against experiment: 5 of 6 go the right way. This met our marks. The wrong one is Mg's.", "Other dopants weren't checked, nor the effects of vacancies or strain.", "VASP's r²SCAN+rVV10 differs by 6% on 23 energies (of 36 meV per formula unit on average).", "In undoped crystals, on 33 energies (of 47 meV per formula unit on average), the differences from the RPA are 6% for r²SCAN+rVV10, 33% for r²SCAN, 13% for PBEsol, 35% for LDA and 50% for HSE06.", "A doped cell's stress-free phases are searched twice, the second time harder. So a lower form may remain.", "Another quasi-random arrangement of the dopants changed 84 energies between phases by 24% on average, and 28 meV per formula unit at most."], "doubts": ["Some of these results are doubtful; see the notes after them."], "energy_over_the_polar_phase_meV_per_formula_unit": {"monoclinic (P2₁/c)": {"r²SCAN+rVV10": -16.7, "r²SCAN": -32.5, "PBEsol": -33.6, "HSE06": -46.8, "methods_agree_on_the_sign": "yes among these, but the polar phase isn't kept in LDA"}, "antipolar orthorhombic (Pbca)": {"r²SCAN+rVV10": -12.0, "r²SCAN": -11.3, "PBEsol": -11.4, "HSE06": -12.0, "methods_agree_on_the_sign": "yes among these, but the polar phase isn't kept in LDA"}, "tetragonal (P4₂/nmc)": {"r²SCAN+rVV10": -38.2, "r²SCAN": -31.5, "PBEsol": -35.8, "HSE06": -32.2, "methods_agree_on_the_sign": "yes among these, but the polar phase isn't kept in LDA"}}, "lowest_of_these": {"r²SCAN+rVV10": "tetragonal", "r²SCAN": "monoclinic or tetragonal (within 2 meV)", "PBEsol": "tetragonal", "HSE06": "monoclinic"}, "r²SCAN+rVV10_over_the_polar_phase_in_two_other_quasi_random_arrangements_searched_once_meV_per_formula_unit": [{"monoclinic": -7.7, "antipolar": -1.0, "tetragonal": -32.0}, {"monoclinic": -52.4, "antipolar": -21.3, "tetragonal": -52.4}], "changes": {"from": "ZrO2, stress-free", "the monoclinic (P2₁/c) phase's energy over the polar phase's, in meV per formula unit": {"r²SCAN+rVV10": 17.5, "r²SCAN": 17.9, "PBEsol": 19.1, "HSE06": 15.9, "methods_agree_on_the_sign": "yes among these, but the polar phase isn't kept in LDA"}, "the antipolar orthorhombic (Pbca) phase's energy over the polar phase's, in meV per formula unit": {"r²SCAN+rVV10": 1.8, "r²SCAN": -1.3, "PBEsol": -0.2, "HSE06": -4.6, "methods_agree_on_the_sign": "too close to tell among these, but the polar phase isn't kept in LDA"}, "the tetragonal (P4₂/nmc) phase's energy over the polar phase's, in meV per formula unit": {"r²SCAN+rVV10": -65.0, "r²SCAN": -61.9, "PBEsol": -61.8, "HSE06": -63.9, "methods_agree_on_the_sign": "yes among these, but the polar phase isn't kept in LDA"}, "the polar phase's gap, in eV": {"r²SCAN+rVV10": -2.12, "r²SCAN": -2.08, "PBEsol": -3.13, "HSE06": -1.02, "methods_agree_on_the_sign": "yes among these, but the polar phase isn't kept in LDA"}, "the polar phase's last filled and first empty levels, in eV": {"HSE06": [0.49, -0.53]}}, "phases": {"polar orthorhombic (Pca2₁)": {"search": "PET-MAD relaxed 483 starts, of which 150 kept this phase, and r²SCAN+rVV10 refined 16.", "r²SCAN+rVV10": {"a_b_c_A": [5.211, 5.073, 5.082], "volume_per_cation_site_A3": 33.59, "by_element": {"Ni": {"coordination": 4.9, "bond_A": 2.039, "bader_charge_e": 1.3}, "Zr": {"coordination": 6.5, "bond_A": 2.136, "bader_charge_e": 2.68}, "O": {"coordination": 3.4, "bond_A": 2.13, "bader_charge_e": -1.34}}, "mean_anion_shifts_from_fluorite_A": {"tetragonal_along_a": 0.3, "polar_along_c": 0.214, "antipolar_along_c": 0.228}, "moment_muB": 6.0, "rms_shift_from_the_pure_phase_A": 0.23}, "r²SCAN": {"a_b_c_A": [5.232, 5.084, 5.097]}, "PBEsol": {"a_b_c_A": [5.204, 5.06, 5.073]}, "gap_eV": {"r²SCAN+rVV10": 2.28, "r²SCAN": 2.32, "PBEsol": 0.74, "HSE06": 4.5}, "lowest_sites_found": [{"what": "anion vacancy", "bonded_sites": ["Ni", "Zr", "Zr"], "nearest_dopant_A": 2.2, "nearest_vacancy_A": 3.0}, {"what": "anion vacancy", "bonded_sites": ["Ni", "Ni", "Zr", "Zr"], "nearest_dopant_A": 2.1, "nearest_vacancy_A": 4.8}, {"what": "anion vacancy", "bonded_sites": ["Ni", "Zr", "Zr"], "nearest_dopant_A": 2.0, "nearest_vacancy_A": 3.0}]}, "monoclinic (P2₁/c)": {"search": "PET-MAD relaxed 211 starts, of which 209 kept this phase, and r²SCAN+rVV10 refined 10.", "r²SCAN+rVV10": {"a_b_c_A": [5.306, 5.142, 5.173], "angles_deg": [90.0, 90.0, 99.3], "volume_per_cation_site_A3": 34.82, "by_element": {"Ni": {"coordination": 5.1, "bond_A": 2.057, "bader_charge_e": 1.31}, "Zr": {"coordination": 6.5, "bond_A": 2.13, "bader_charge_e": 2.67}, "O": {"coordination": 3.4, "bond_A": 2.126, "bader_charge_e": -1.33}}, "moment_muB": 6.0}, "r²SCAN": {"a_b_c_A": [5.324, 5.159, 5.181], "angles_deg": [90.0, 90.0, 99.5]}, "PBEsol": {"a_b_c_A": [5.295, 5.132, 5.165], "angles_deg": [90.0, 90.0, 99.7]}, "LDA": {"a_b_c_A": [5.248, 5.088, 5.127], "angles_deg": [90.0, 90.0, 99.7]}, "gap_eV": {"r²SCAN+rVV10": 2.17, "r²SCAN": 2.2, "PBEsol": 0.51, "LDA": 0.15, "HSE06": 4.21}, "last_filled_and_first_empty_levels'_shifts_from_the_polar_phase_eV": {"HSE06": [-0.03, -0.31]}, "lowest_sites_found": [{"what": "anion vacancy", "bonded_sites": ["Ni", "Zr", "Zr"], "nearest_dopant_A": 2.1, "nearest_vacancy_A": 2.8}, {"what": "anion vacancy", "bonded_sites": ["Ni", "Zr", "Zr"], "nearest_dopant_A": 2.0, "nearest_vacancy_A": 2.8}, {"what": "anion vacancy", "bonded_sites": ["Ni", "Zr", "Zr"], "nearest_dopant_A": 2.1, "nearest_vacancy_A": 6.2}]}, "antipolar orthorhombic (Pbca)": {"search": "PET-MAD relaxed 243 starts, of which 221 kept this phase, and r²SCAN+rVV10 refined 13.", "r²SCAN+rVV10": {"a_b_c_A": [5.189, 5.052, 5.119], "volume_per_cation_site_A3": 33.54, "by_element": {"Ni": {"coordination": 4.6, "bond_A": 2.031, "bader_charge_e": 1.31}, "Zr": {"coordination": 6.6, "bond_A": 2.138, "bader_charge_e": 2.68}, "O": {"coordination": 3.4, "bond_A": 2.131, "bader_charge_e": -1.34}}, "moment_muB": 6.0}, "r²SCAN": {"a_b_c_A": [5.203, 5.063, 5.133]}, "PBEsol": {"a_b_c_A": [5.178, 5.039, 5.109]}, "LDA": {"a_b_c_A": [5.132, 5.002, 5.066]}, "gap_eV": {"r²SCAN+rVV10": 2.08, "r²SCAN": 2.13, "PBEsol": 0.69, "LDA": 0.29, "HSE06": 4.12}, "last_filled_and_first_empty_levels'_shifts_from_the_polar_phase_eV": {"HSE06": [0.17, -0.2]}, "lowest_sites_found": [{"what": "anion vacancy", "bonded_sites": ["Ni", "Zr", "Zr"], "nearest_dopant_A": 2.1, "nearest_vacancy_A": 4.7}, {"what": "anion vacancy", "bonded_sites": ["Zr", "Zr", "Zr"], "nearest_dopant_A": 3.5, "nearest_vacancy_A": 5.2}, {"what": "anion vacancy", "bonded_sites": ["Ni", "Zr", "Zr"], "nearest_dopant_A": 2.0, "nearest_vacancy_A": 4.7}]}, "tetragonal (P4₂/nmc)": {"search": "PET-MAD relaxed 219 starts, of which 216 kept this phase, and r²SCAN+rVV10 refined 18.", "r²SCAN+rVV10": {"a_b_c_A": [5.102, 5.113, 5.067], "volume_per_cation_site_A3": 33.05, "by_element": {"Ni": {"coordination": 4.5, "bond_A": 2.044, "bader_charge_e": 1.3}, "Zr": {"coordination": 6.8, "bond_A": 2.151, "bader_charge_e": 2.69}, "O": {"coordination": 3.4, "bond_A": 2.144, "bader_charge_e": -1.34}}, "moment_muB": 6.0, "rms_shift_from_the_pure_phase_A": 0.3, "share_of_Hf_and_Zr_with_eight_bonds_of_those_that_vacancies_allow": 0.83}, "r²SCAN": {"a_b_c_A": [5.118, 5.132, 5.08]}, "PBEsol": {"a_b_c_A": [5.094, 5.095, 5.053]}, "LDA": {"a_b_c_A": [5.05, 5.043, 5.011]}, "gap_eV": {"r²SCAN+rVV10": 2.22, "r²SCAN": 2.28, "PBEsol": 0.84, "LDA": 0.48, "HSE06": 4.31}, "last_filled_and_first_empty_levels'_shifts_from_the_polar_phase_eV": {"HSE06": [0.03, -0.16]}, "lowest_sites_found": [{"what": "anion vacancy", "bonded_sites": ["Ni", "Zr", "Zr", "Zr"], "nearest_dopant_A": 2.1, "nearest_vacancy_A": 6.3}, {"what": "anion vacancy", "bonded_sites": ["Ni", "Ni", "Zr", "Zr"], "nearest_dopant_A": 2.1, "nearest_vacancy_A": 3.2}, {"what": "anion vacancy", "bonded_sites": ["Ni", "Zr", "Zr", "Zr"], "nearest_dopant_A": 2.1, "nearest_vacancy_A": 3.2}]}, "non-polar orthorhombic (Pbcn)": {"search": "PET-MAD relaxed 507 starts, of which 0 kept this phase, and r²SCAN+rVV10 refined 2.", "not_found": "In r²SCAN+rVV10 it relaxed to a structure nearer to the polar phase. It ended 0.20 Å rms from the pure polar phase, with 0 atoms over 0.7 Å from its sites, and 14% of the way to another variant of it. That end lies at +10.9 meV per formula unit from the polar phase."}}, "r²SCAN+rVV10_structure_of_the_polar_phase": {"cell_A": [[10.422, 0.0, 0.0], [0.0, 10.146, 0.0], [0.0, 0.0, 10.164]], "fractional_positions": {"Ni": "0.0205 0.0401 0.9883; 0.2208 0.4792 0.2675; 0.5315 0.4960 0.5195", "Zr": "0.0133 0.0110 0.4852; 0.9899 0.2427 0.2430; 0.9843 0.2399 0.7465; 0.0183 0.5161 0.0023; 0.0151 0.4989 0.4988; 0.9822 0.7281 0.2612; 0.9972 0.7374 0.7369; 0.2530 0.0173 0.2479; 0.2327 0.0120 0.7556; 0.2665 0.2490 0.0063; 0.2708 0.2435 0.5037; 0.2387 0.5038 0.7431; 0.2603 0.7451 0.9924; 0.2387 0.7645 0.5097; 0.5140 0.0071 0.9958; 0.5173 0.0035 0.4971; 0.4860 0.2544 0.2620; 0.4855 0.2406 0.7504; 0.5086 0.5099 0.9998; 0.4872 0.7446 0.2454; 0.4831 0.7305 0.7362; 0.7438 0.0071 0.2383; 0.7381 0.0086 0.7456; 0.7682 0.2420 0.9990; 0.7634 0.2394 0.4941; 0.7275 0.5018 0.2547; 0.7377 0.5046 0.7577; 0.7513 0.7409 0.0123; 0.7544 0.7406 0.5036", "O": "0.1403 0.1202 0.1236; 0.1224 0.1445 0.3735; 0.1311 0.1317 0.6245; 0.1218 0.1590 0.8735; 0.0679 0.4120 0.1733; 0.1826 0.4048 0.4409; 0.0685 0.4048 0.6775; 0.1869 0.4161 0.9338; 0.1077 0.6890 0.1098; 0.1249 0.6307 0.3720; 0.1314 0.6348 0.6219; 0.1185 0.6367 0.8651; 0.1475 0.8892 0.3649; 0.0955 0.8816 0.6231; 0.1352 0.8950 0.8973; 0.4009 0.1131 0.1292; 0.3699 0.1020 0.3820; 0.3871 0.0995 0.6287; 0.3622 0.1042 0.8812; 0.3117 0.3322 0.1902; 0.4342 0.3396 0.4383; 0.3136 0.3299 0.6880; 0.4343 0.3386 0.9324; 0.3793 0.6166 0.1309; 0.3769 0.6083 0.6031; 0.3657 0.6062 0.8691; 0.3203 0.8614 0.1483; 0.4047 0.8357 0.4107; 0.3245 0.8467 0.6730; 0.4251 0.8477 0.9095; 0.6445 0.1351 0.1212; 0.6191 0.1338 0.3716; 0.6323 0.1382 0.6207; 0.6155 0.1403 0.8731; 0.5653 0.4081 0.1734; 0.6806 0.4013 0.4264; 0.5679 0.4092 0.6976; 0.6854 0.4159 0.9372; 0.6307 0.6382 0.1279; 0.5993 0.6382 0.3750; 0.6397 0.6353 0.6310; 0.6112 0.6453 0.8783; 0.5858 0.8900 0.1557; 0.6694 0.8942 0.4053; 0.5818 0.8915 0.6573; 0.6929 0.9064 0.9192; 0.8956 0.1137 0.1149; 0.8682 0.1038 0.3653; 0.8852 0.1027 0.6171; 0.8658 0.1096 0.8673; 0.8162 0.3364 0.1812; 0.9336 0.3351 0.4241; 0.8150 0.3393 0.6726; 0.9276 0.3579 0.9173; 0.8742 0.5991 0.1343; 0.8622 0.6054 0.3819; 0.8878 0.6033 0.6313; 0.8725 0.6463 0.8838; 0.8536 0.8545 0.1535; 0.9155 0.8432 0.4218; 0.8356 0.8465 0.6803"}}, "notes_on_the_results": {"doubts": ["In LDA, the polar phase distorted past our own limits for counting it as that phase, or changed its variant. It ended 0.27 Å rms from the pure polar phase, with 3 atoms over 0.7 Å from its sites, and 27% of the way to the tetragonal phase."]}, "run_times": ["one phase's search with PET-MAD, and its r²SCAN+rVV10 relaxations in our DFT code, 20 runs (93 atoms): 1,253 to 11,302 s each on 8 vCPUs (AMD EPYC).", "tighter r²SCAN+rVV10 relaxations of the phases in our DFT code, 12 runs (93 atoms): 95 to 542 s each on 8 vCPUs (AMD EPYC, Intel Xeon).", "r²SCAN+rVV10 single points in our DFT code, with a search for lower electronic states and Bader charges (93 atoms): 1,261 s on 16 vCPUs (AMD EPYC).", "the phases, bands and saddle relaxed again in r²SCAN, in our DFT code, with steps from PET-MAD (93 atoms): 2,873 s on 8 vCPUs (AMD EPYC).", "tighter r²SCAN relaxations of the phases in our DFT code (93 atoms): 1,142 s on 8 vCPUs (Intel Xeon).", "r²SCAN single points in our DFT code, with a search for lower electronic states (93 atoms): 1,050 s on 16 vCPUs (Intel Xeon).", "the phases, bands and saddle relaxed again in PBEsol, in our DFT code, with steps from PET-MAD (93 atoms): 2,228 s on 8 vCPUs (AMD EPYC).", "tighter PBEsol relaxations of the phases in our DFT code (93 atoms): 229 s on 8 vCPUs (AMD EPYC).", "PBEsol single points in our DFT code, with a search for lower electronic states (93 atoms): 1,794 s on 16 vCPUs (Intel Xeon).", "the phases, bands and saddle relaxed again in LDA, in our DFT code, with steps from PET-MAD (93 atoms): 357 s on 8 vCPUs (AMD EPYC).", "tighter LDA relaxations of the phases in our DFT code (93 atoms): 536 s on 8 vCPUs (Intel Xeon).", "LDA single points in our DFT code, with a search for lower electronic states (93 atoms): 155 s on 16 vCPUs (AMD EPYC).", "HSE06 single points in our DFT code, with a search for lower electronic states (93 atoms): 144 s on one H200.", "r²SCAN+rVV10 single points in our DFT code, with a search for lower electronic states, 2 runs (93 atoms): 388 to 426 s each on 16 vCPUs (AMD EPYC)."]}